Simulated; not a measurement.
{"formula": "In2AlP3", "space_group": "I-4m2", "property": "Raman spectrum", "method": {"name": "harmonic modes at Γ, from force constants, Born charges and Raman tensors by perturbation theory in r²SCAN, with Placzek's formula for a powder's areas at 532 nm and 300 K, off resonance", "program": "The DFT code, with our own scripts for the modes, their symmetries and their areas", "known_error": "In our tests on 40 insulators, half of 110 measured Raman lines were met within 1.4%, and nine in ten within 7%; the line of largest area was the one that is measured strongest in 8 of 10 crystals (whose spectra we took from memory), and no efficiency was set against a measured one."}, "notes": ["Strongest means of largest area. Widths aren't calculated, and a narrow line may stand taller.", "Only a few kinds of bond are examined in naming a mode's motion, so it may also stretch others.", "The remaining notes are on the crystal's structure and ground state.", "The gap in r²SCAN is typically 20 to 30% too narrow, by our tests."], "caution": "Some of these results are doubtful; see the notes after them.", "values": {"lines_allowed_by_symmetry": 10, "strongest_line_cm-1": 340, "strongest_line_percent_of_area": 31, "strongest_line_efficiency_1e-9_per_cm_per_sr": 680, "total_efficiency_1e-9_per_cm_per_sr": 2200, "lines": [{"frequency_cm-1": 68, "symmetry": "E", "area_percent_of_strongest": 16, "kinetic_energy_and_motion": "In 86%"}, {"frequency_cm-1": 112, "symmetry": "E", "area_percent_of_strongest": 59, "kinetic_energy_and_motion": "P 41%, Al 41%, In 18%"}, {"frequency_cm-1": 155, "symmetry": "A1", "area_percent_of_strongest": 36, "kinetic_energy_and_motion": "In 91%"}, {"frequency_cm-1": 226, "symmetry": "B2", "area_percent_of_strongest": 3, "kinetic_energy_and_motion": "P 48%, Al 30%, In 23%"}, {"frequency_cm-1": 310, "symmetry": "E", "area_percent_of_strongest": 52, "kinetic_energy_and_motion": "P 83%, In 17%; stretches In–P"}, {"frequency_cm-1": 316, "symmetry": "E", "area_percent_of_strongest": 38, "kinetic_energy_and_motion": "P 87%; stretches In–P"}, {"frequency_cm-1": 329, "symmetry": "B2", "area_percent_of_strongest": 14, "kinetic_energy_and_motion": "P 85%; stretches In–P"}, {"frequency_cm-1": 340, "symmetry": "A1", "area_percent_of_strongest": 100, "kinetic_energy_and_motion": "P 91%; stretches In–P"}, {"frequency_cm-1": 402, "symmetry": "E", "area_percent_of_strongest": 4, "kinetic_energy_and_motion": "Al 51%, P 49%; stretches Al–P"}, {"frequency_cm-1": 414, "symmetry": "B2", "area_percent_of_strongest": 2, "kinetic_energy_and_motion": "Al 60%, P 40%; stretches Al–P"}], "optical_modes_by_where_symmetry_allows_them": {"Raman": "2A1", "Raman and infrared": "3B2 + 5E"}, "mean_electronic_permittivity": 8.73}, "structure": {"cell": {"a": 4.067, "c": 17.308}, "sites": [["In", "4e", 0, 0, 0.3377], ["Al", "2a", 0, 0, 0], ["P", "2c", 0, 0.5, 0.25], ["P", "4f", 0, 0.5, 0.5737]], "relaxed_in": "r²SCAN", "starting_structure": "a calculated one, made by putting other elements into a structure from the Materials Project or the Crystallography Open Database and relaxing it with the learned potential PET-OMat"}, "ground_state": {"method": "r²SCAN", "program": "dft", "energy_above_hull_meV_per_atom": 15, "magnetic_order": "none"}, "notes_on_the_results": {"notes": ["In the vibration at 340 cm⁻¹, with the largest move of an atom taken as 0.1 Å, the first-order changes of length include +0.05 Å for Al–P (2.40 Å long) and −0.07 to +0.01 Å for In–P (2.54 to 2.55 Å long).", "For the three strongest lines, the sites with at least 15% of the kinetic energy are: P2 (91%) in the A1 line at 340 cm⁻¹; Al (41%), P2 (40%) and In (18%) in the E line at 112 cm⁻¹; P1 (49%), P2 (34%) and In (17%) in the E line at 310 cm⁻¹. An element's sites are numbered in the structure's order.", "With a least direct gap of only 1.77 eV in r²SCAN, the Raman strengths are rough, and in our test a gap of 1.2 eV gave ZnO the wrong strongest line. They grow fast as a gap narrows, so any error in the gap shows in them, and a laser of 2.33 eV that is near the real gap, or above it, gives other strengths, by resonance.", "Polar modes are given at their transverse frequencies, with only the Raman area that is scattered within about 15 cm⁻¹ of those. Their longitudinal and oblique waves scatter at other frequencies, up to 434 cm⁻¹, and are left out of the lines, the total and the shares.", "A separate calculation of its harmonic spectrum, by frozen waves, found no imaginary mode at its own wavevectors."]}, "run_times": {"this_property": ["r²SCAN DFPT Γ-point phonons, permittivity and Born charges with their ground state (6 atoms, 100 k-points, 600-point k-mesh for the density and further k-points of its own for the field's response): 53 s on 4 vCPUs (Intel Xeon 6975P-C).", "r²SCAN DFPT Raman tensors and χ⁽²⁾ with their ground state (6 atoms, 64 k-points, 512-point k-mesh for the density and further k-points of its own for the field's response): 2.8 min on 16 vCPUs (AMD EPYC).", "Together these used 49 vCPU-minutes."]}}